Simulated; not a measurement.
{"series": "N2O* → N2* + O* on Mo(110)", "what_changes": "the layer that covers the face", "about": "These values are gathered from the members' own records, and the series may have further members that aren't given here. A pair of members is compared in the methods that have both. The methods disagree on it if two put it in opposite orders, each by more than any stated margin, and it's otherwise too close to tell if one is within that margin. Signs are counted likewise. A percentage is null where the mean size is within the margin. Agreement between methods doesn't show that they're right.", "quantities": [{"quantity": "the top above the free molecule, in eV", "methods_and_checks": ["Plane-wave PAW DFT. rev-vdW-DF2 made the structures and vibrations, from starts that learned potentials proposed, and r²SCAN+rVV10, optB88-vdW and RPBE are single points on those structures. optB88-vdW is close kin to rev-vdW-DF2, so their agreement shows little. RPBE has no dispersion, so it binds large fragments too weakly, to the slab and to each other. A star marks what is adsorbed. Energies are electronic, with no zero-point energy unless they say so. PET-MAD ran with D3 dispersion. A covered cell keeps its whole layer, and no barrier to getting through that is counted. Against 15 barriers of small molecules on Ru, Rh, Ir and NiAl, derived from measurements (three are those of functionals that match molecular beams, one of them RPBE), the mean absolute error was 0.41 eV (46% of the mean size) in rev-vdW-DF2, 0.50 (55%) in r²SCAN+rVV10, 0.35 (39%) in optB88-vdW and 0.16 (18%) in RPBE. On average rev-vdW-DF2 put the 7 from the gas 0.56 eV (77%) too low, the 5 splittings on the surface 0.29 eV (31%) too low and the 3 recombinations 0.28 eV (22%) too high. In rev-vdW-DF2, 29 differences between them of over 0.2 eV (0.87 on average) were 58% off, and 86% had the right sign. So rev-vdW-DF2 missed our pass mark (0.2 eV and 25%, with differences under 50% off and 85% right in sign). RPBE met it. Trends between faces are barely tested. No measured case had a halogen, a precursor or a large ligand, or was on Mo or a silicide. That check is of clean faces. Among spectators only two values were checked, water's binding among O on Ru and CO's barrier to burning among O on Rh (with 0.44 of a layer, against the measured 0.5), and the mean absolute error was 0.18 eV (20% of the mean size) in rev-vdW-DF2, 0.33 (37%) in r²SCAN+rVV10, 0.18 (21%) in optB88-vdW and 0.27 (30%) in RPBE. These are too few for a pass."], "members": [{"member": "PhMe*, 2 in the cell, or 1.1 a nm² (PhMe is toluene, C7H8)", "note": "On the lowest proposed path DFT found no saddle, and its start relaxed straight to the products. Its own record lists doubts.", "r²SCAN+rVV10": -3.35, "optB88-vdW": -3.17, "RPBE": -1.93}, {"member": "C6H6*, 3 in the cell, or 1.7 a nm² (C6H6 is benzene, C6H6)", "note": "Its own record lists doubts.", "rev-vdW-DF2": -2.98, "r²SCAN+rVV10": -3.2, "optB88-vdW": -3.03, "RPBE": -1.7}, {"member": "PhEt*, 3 in the cell, or 1.7 a nm² (PhEt is ethylbenzene, C8H10)", "note": "In DFT a rough band between a minimum of the reactants and one of the products showed no saddle above both, so the top is the highest minimum on it. Its own record lists doubts. ", "rev-vdW-DF2": -2.89, "r²SCAN+rVV10": -3.16, "optB88-vdW": -2.91, "RPBE": -1.58}, {"member": "CH2CHCHCH2*, 2 in the cell, or 1.8 a nm²", "note": "On the lowest proposed path DFT found no saddle, and its start relaxed straight to the products. Its own record lists doubts. ", "rev-vdW-DF2": -2.94, "r²SCAN+rVV10": -3.19, "optB88-vdW": -3.05, "RPBE": -1.8}, {"member": "(Cp)*, 4 in the cell, or 2.3 a nm² (Cp is cyclopentadienyl, C5H5)", "note": "Its own record lists doubts.", "rev-vdW-DF2": -3.23, "r²SCAN+rVV10": -3.45, "optB88-vdW": -3.33, "RPBE": -1.91}, {"member": "(EtCp)*, 4 in the cell, or 2.3 a nm² (EtCp is ethylcyclopentadienyl, C7H9)", "note": "Its own record lists doubts.", "rev-vdW-DF2": -3.12, "r²SCAN+rVV10": -3.36, "optB88-vdW": -3.24, "RPBE": -1.64}, {"member": "acac*, 4 in the cell, or 2.3 a nm² (acac is acetylacetonate, C5H7O2)", "note": "Its own record lists doubts. ", "rev-vdW-DF2": -2.8, "r²SCAN+rVV10": -3.03, "optB88-vdW": -2.92, "RPBE": -1.49}, {"member": "CH2CHCH2*, 3 in the cell, or 2.7 a nm²", "note": "Its own record lists doubts.", "rev-vdW-DF2": -3.17, "r²SCAN+rVV10": -3.44, "optB88-vdW": -3.24, "RPBE": -1.97}, {"member": "(CH3)3CN*, 5 in the cell, or 2.9 a nm²", "note": "On the lowest proposed path DFT found no saddle, and its start relaxed straight to the products. Its own record lists doubts.", "r²SCAN+rVV10": -3.03, "optB88-vdW": -2.82, "RPBE": -1.37}, {"member": "N(CH3)2*, 5 in the cell, or 4.5 a nm²", "note": "On the lowest proposed path DFT found no saddle, and its start relaxed straight to the products. Its own record lists doubts.", "rev-vdW-DF2": -2.0, "r²SCAN+rVV10": -2.33, "optB88-vdW": -1.97, "RPBE": -0.47}, {"member": "Cl*, 10 in the cell, or 8.9 a nm²", "note": "Its own record lists doubts. ", "rev-vdW-DF2": -0.59, "r²SCAN+rVV10": -0.79, "optB88-vdW": -0.54, "RPBE": 0.92}, {"member": "CO*, 12 in the cell, or 10.7 a nm²", "note": "Its own record lists doubts. ", "rev-vdW-DF2": -1.15, "r²SCAN+rVV10": -1.43, "optB88-vdW": -1.07, "RPBE": 0.59}, {"member": "O*, 12 in the cell, or 10.7 a nm²", "note": "Its own record lists doubts. ", "r²SCAN+rVV10": -1.78, "optB88-vdW": -1.52, "RPBE": -0.38}]}]}